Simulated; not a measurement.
{"formula": "Ba3ThSe5S2", "space_group": "Imm2", "property": "point defect", "of": {"defect": "N on S's site"}, "method": {"name": "HSE06 supercell at one k-point, with the atoms held where r²SCAN+rVV10 left them after a search in PBEsol, and corrected for its size", "program": "VASP 6.6.1, with our DFT code for the band gap and the permittivities, and pydefect 0.10.1 for the correction"}, "notes": ["Charges from +1 to −1 were calculated, in a supercell of 55 atoms whose images lie 11.7 Å apart. There, at one mean-value k-point, away from Γ, VASP relaxed ten defect structures with PBEsol, and then, with r²SCAN+rVV10, the best at each charge that the defect held. A relaxation stops, often at its first step in the second functional, once it is predicted to gain under 4 meV more in the first or 8 meV in the second, and that gain is counted. One that runs out of steps may have up to 50 meV left. The size correction (after Kumagai and Oba) uses a static permittivity of 10.3 to 13.3 by axis.", "Only the nearest neighbours are listed, so longer bonds may be left out.", "The remaining notes are on the crystal's structure and ground state.", "The gap in r²SCAN+rVV10 is typically 20 to 30% too narrow, by our tests."], "caution": "Some of these results are doubtful; see the notes after them.", "structure": {"cell": {"a": 5.818, "b": 12.45, "c": 9.342}, "sites": [["Ba", "2a", 0, 0, 0], ["Ba", "4d", 0, 0.2625, 0.2986], ["Th", "2b", 0, 0.5, 0.92], ["Se", "2a", 0, 0, 0.3603], ["Se", "4d", 0, 0.2652, 0.9537], ["Se", "4d", 0, 0.4046, 0.6177], ["S", "4c", 0.3196, 0, 0.7088]], "relaxed_in": "r²SCAN+rVV10", "starting_structure": "a calculated one, made by putting other elements into a structure from the Materials Project or the Crystallography Open Database and relaxing it with the learned potential PET-OMat"}, "values": {"host_band_gap_eV": 2.48, "stable_charges": [1, 0, -1], "transition_levels": [{"charges": "+1/0", "above_valence_band_eV": 0.34, "below_conduction_band_eV": 2.14}, {"charges": "0/-1", "above_valence_band_eV": 1.22, "below_conduction_band_eV": 1.27}]}, "ground_state": {"method": "r²SCAN+rVV10", "program": "our DFT code", "energy_above_hull_meV_per_atom": 33, "magnetic_order": "none"}, "notes_on_the_results": {"notes": ["VASP then ran HSE06 on three of the defect's structures and on the perfect cell, with the atoms held. Those are the states that were stable in r²SCAN or might become so, and the hybrid hasn't tested any other charge. The valence-band top is the perfect cell's highest level, moved by r²SCAN's step from its k-point to the true top, and the gap of 2.5 eV is HSE06's by our DFT code. These values leave out spin–orbit coupling, which narrows the ground state's gap by 0.05 eV.", "As the Fermi level rises through the gap, the defect's charge goes from +1 to 0, then −1. (+1/0) lies 0.34 eV above the valence-band top and 2.14 eV below the conduction-band bottom. (0/−1) lies 1.22 eV above the valence-band top and 1.27 eV below the conduction-band bottom.", "Counting from the valence-band top, the study from r²SCAN+rVV10's energies, in the same gap, has (+1/0) at 0.14 eV; (0/−1) at 1.10 eV.", "At a charge of −1, it has 1 S at 1.76 Å, where S had 1 S at 2.10 Å, and lies 0.5 Å off the site. At a charge of 0, with one unpaired electron and 66% of the atoms' spin on one N, it has 1 S at 1.67 Å, where S had 1 S at 2.10 Å, and lies 0.6 Å off the site. At a charge of +1, it has 1 S at 1.76 Å and 1 Se at 2.07 Å, where S had 1 S at 2.10 Å, and lies 1.6 Å off the site.", "HSE06 often makes so wide a gap too narrow, by a few tenths of an eV or, in the widest, by over 2 eV, so levels may lie further from one edge or both than is given, and one just inside the true gap may be missed."], "on_the_method": {"known_error": "Only two deep acceptors' levels were checked, which were 0.06 and 0.13 eV deeper than measured."}}, "run_times": {"this_property": ["Our DFT code, r²SCAN single point, 2 runs (11 atoms): 14 s (32 k-points) and 29 s (135 k-points) on 4 vCPUs (Intel Xeon).", "Our DFT code, r²SCAN single point with band energies, 4 runs (11 atoms): from 14 s (32 k-points, bands at 17 k-points) to 38 s (32 k-points, bands at 57 k-points) on 4 vCPUs, summing to 93 s.", "Our DFT code, HSE06 single point with band energies (11 atoms, 32 k-points, bands at 2 k-points): 1.9 min on 16 vCPUs (Intel Xeon).", "Our DFT code, r²SCAN DFPT Γ-point phonons, permittivity and Born charges with their ground state (11 atoms, 45 k-points, further k-points of its own for the field's response): 35 s on 16 vCPUs (AMD EPYC).", "pydefect, finite-size charge corrections, 11 runs: 1 to 2 s each on 4 vCPUs, summing to 20 s.", "Its runs, timed or not, include those on the perfect crystal, and the semilocal search for the defect's structures."]}}